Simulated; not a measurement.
{"formula": "CaPd3Sn", "space_group": "Cmcm", "property": "orbital make-up of the electronic states", "method": {"name": "r²SCAN, with Löwdin's projections of the states", "program": "our DFT code", "known_error": "In our tests on 61 crystals, our DFT code and VASP agreed within 0.05 eV on a centre and 1 point on a share nine times in ten, but another choice of orbitals often changes a share by 10 to 60% of itself, and typically moves a centre by 0.1 eV, or by 0.3 for an early metal's d and 0.7 for a metal's p."}, "notes": ["Our DFT code projects the states on free atoms' orbitals, made orthogonal by Löwdin's method, and our own script averages over energy, so counts and shares are approximate.", "A shell's centre is the mean energy of the middle 80% of its filled states, over all its element's atoms, and its marks are the means around their 10% and 90% points. Its count includes its share of the bonds, so a formally empty shell has one too.", "Energies are from the Fermi level, and states are counted down to −12 eV, or −17 for Sn 5s and Sn 5p. A shell may have gaps between its marks, so its centre is a mean and needn't be a level. Weight in a distant band can pull a mark far out, and the centre too.", "Densities of states are of both spins, and are converged to about 5%, except beside narrow peaks and in dips. Those at the Fermi level are averaged over about 0.1 eV, so beside a steep edge they take in its tail.", "The rest of the states lies in shells that aren't named, such as most elements' outer s, or in no orbital, as between the atoms. Most metals' empty p shells aren't projected on, so their neighbours' counts and shares take in part of that weight.", "The empty d shell of Ca is projected on for the shares, and not for the counts.", "The d shell of Ca is wide enough to take in part of the neighbours' states, so its weight at the Fermi level can be too high.", "These states are calculated without spin–orbit coupling, which would split Sn 5p."], "values": {"filled_shells": {"Pd 4d": {"electrons_per_atom": 9.4, "centre_eV": -2.95, "lower_mark_eV": -4.6, "upper_mark_eV": -1.5}, "Sn 5s": {"electrons_per_atom": 1.5, "centre_eV": -7.8, "lower_mark_eV": -9.2, "upper_mark_eV": -1.7}, "Sn 5p": {"electrons_per_atom": 2.8, "centre_eV": -3.43, "lower_mark_eV": -5.3, "upper_mark_eV": -0.6}}, "states_at_the_fermi_level_per_eV_per_atom": 0.46, "mean_states_per_eV_per_atom_in_ranges_from_the_fermi_level": {"−1.5 to 0 eV": 0.55, "−0.3 to 0 eV": 0.47, "0 to 0.3 eV": 0.51, "0 to 1.5 eV": 0.41}, "shares_at_the_fermi_level_percent": {"Pd 4d": 38, "Sn 5p": 26, "Ca 3d": 11, "Sn 5s": 4, "the rest": 21}, "states_at_the_fermi_level_per_eV_per_atom_of_its_element": {"Ca 3d": 0.25, "Pd 4d": 0.29, "Sn 5s": 0.083, "Sn 5p": 0.6}}, "structure": {"cell": {"a": 5.789, "b": 13.031, "c": 5.162}, "sites": [["Ca", "4c", 0, 0.4129, 0.25], ["Pd", "4a", 0, 0, 0], ["Pd", "8g", 0.238, 0.1572, 0.25], ["Sn", "4c", 0, 0.8174, 0.25]], "relaxed_in": "r²SCAN", "starting_structure": "a calculated one from the Alexandria database"}, "ground_state": {"method": "r²SCAN", "program": "our DFT code", "energy_above_hull_meV_per_atom": 96, "magnetic_order": "none"}, "notes_on_the_results": {"notes": ["Within 1.5 eV of the Fermi level the density of states, per eV and atom and averaged over about 0.1 eV, is highest (0.88) at the lower end of that range. Within 1.5 eV of the Fermi level it is lowest (0.29) at +1.45 eV."]}, "run_times": {"this_property": ["Our DFT code, r²SCAN single point with density of states, 2 runs (10 atoms, 7×7×7 k-mesh, 13×13×13 k-mesh for the density of states): 24 s each on 16 vCPUs (AMD EPYC).", "Of these, the runs added for the analysis of the shells (methods run: r²SCAN) used 6.4 vCPU-minutes.", "Of these, the runs added for the analysis of the Fermi level (methods run: r²SCAN) used 6.4 vCPU-minutes.", "A calculation may also rest on runs that weren't added for it."]}}